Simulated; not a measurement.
{"material": "amorphous SiO₂/largely crystalline HfO₂ with an oxide layer of 50% Ca and 50% Ta", "family": "dipole layers between amorphous silica and largely crystalline hafnia", "design": {"dopant": "Ta", "codopant": "Ca", "share": 50}, "added_cations_1e14_per_cm2": {"Ca": 3.63, "Ta": 3.63}, "method": "Learned potentials made this structure. NEP89 quenched the two films, and PET-MAD relaxed them, and then, with every mass set to 25 u, melted the middle of the stack at 5000 K, held it at 3200 K for 4.5 ps, cooled it to 1400 K in 9 ps and then to 100 K, and relaxed it. r²SCAN at 500 eV (PAW, Γ point, dipole correction) then relaxed it for up to 12 steps, towards 0.12 eV/Å. Atoms tagged 0 stayed where the potentials put them, and those tagged 2 moved as one body. The undoped stacks' and crystalline oxides' values were calculated beforehand in the DFT code, with the same PAW files. A threshold shift is the vacuum step of a blank, which is the same stack with a layer of HfO₂, less this stack's.", "check_against_measurements": "This method missed its check: for six elements, differences between mean shifts were 0.32 V off, where 0.25 was allowed and predicting no change gives 0.44. That supports a large change's direction, and not its size. The other quantities are unchecked. No measured shift was compared for Ca.", "limits": "There is no silicon channel, gate metal or fixed charge, and the layer was put at the interface by hand. The potentials have no explicit long-range electrostatics. PET-MAD's energies favour large dipoles more than r²SCAN's do, so it probably exaggerates differences between layers. The slab's free faces can set its gap. The melt's height is fixed by an assumed volume for each oxide, which the added thickness mostly repeats.", "note": "This is one small glass. Its step scatters from glass to glass by 0.6 to 1.2 V, depending on the layer, so only the mean of many is a prediction. A state's shares are as the DFT code divides it among the atoms, and another division would give other shares.", "zero_of_the_shifts": "The blank only adds HfO₂ to HfO₂, which should shift nothing, yet its vacuum step lies 0.26 ± 0.05 V from that of the stack with no layer, for an unknown cause. So the zero of these shifts is unsure by about that much, and those from the blank were mostly more negative than the measured ones.", "threshold_shift_of_all_cells_V": {"mean": -0.554, "standard_error": 0.076, "cells": 128, "mean_from_the_stack_with_no_layer": -0.289}, "r2SCAN": {"vacuum_step_hafnia_less_silica_eV": -0.767, "slab_gap_eV": 4.207, "highest_filled_state_shares": {"O": 0.96, "Si": 0.01, "Hf": 0.03, "Ta": 0.0, "Ca": 0.0}, "lowest_empty_state_shares": {"O": 0.35, "Si": 0.01, "Hf": 0.06, "Ta": 0.53, "Ca": 0.06}, "threshold_shift_V": -0.661, "largest_force_left_eV_per_angstrom": 0.106, "dopants": {"Ca": {"effective_coordination_number": 4.55, "oxygen_bond_angstrom": 2.356, "share_of_its_oxygens_on_Si": 0.38, "share_of_its_oxygens_on_Hf": 0.31}, "Ta": {"effective_coordination_number": 4.83, "oxygen_bond_angstrom": 1.926, "share_of_its_oxygens_on_Si": 0.24, "share_of_its_oxygens_on_Hf": 0.47}}, "Si_O_Si_bridges": 44, "oxygens_on_one_Si": 8, "O_O_bonds": 0}, "structure_from_the_learned_potentials": {"cell_angstrom": [10.5, 10.5, 29.0], "elements": "O Si Si Si O O O Si O O O Si Si O Si O Si Si Si O Si O O Si O O O Si Si O O O O O Si O O Si O O Si O O O O Si O O Si O O O O Si O Si O O O Si Si O O Si O O O O O O O O O O O O O O O Hf O O O Hf O O O Hf O O Hf O Hf O O O O Hf O O O Hf O O Hf O O Hf Hf Hf O O O Hf O Hf O O O O O Hf Hf Hf Hf O O O Hf Hf O O Hf O O O Hf Hf Hf O Hf O O O O Ta O O Ca O Ta O O O O Ca O Ca O Ta O Ta Ca O O O", "tags": "0011110000011011100100011010011000111010011111001101010011111000110111101221211111121212122121112112222112212112212122121212211112221222112122211111111111111111111111", "positions_angstrom": [[3.377, 3.662, 5.738], [4.443, 4.417, 6.722], [7.122, 6.543, 8.906], [3.291, 9.636, 14.932], [7.489, 7.29, 12.381], [6.553, 6.307, 14.697], [4.053, 10.207, 8.186], [3.452, 9.07, 7.183], [10.32, 10.194, 5.551], [0.429, 7.787, 6.834], [9.6, 4.135, 7.049], [2.672, 10.278, 11.897], [4.667, 0.238, 9.593], [0.727, 4.237, 5.094], [4.74, 1.74, 15.588], [4.094, 1.718, 9.506], [0.909, 7.93, 11.076], [1.226, 7.245, 8.183], [0.24, 4.218, 8.168], [1.756, 6.75, 11.678], [5.361, 7.169, 6.666], [0.87, 9.965, 8.006], [9.397, 2.346, 5.06], [8.372, 8.054, 11.28], [0.708, 1.39, 9.81], [4.699, 8.564, 6.279], [8.404, 1.668, 10.648], [9.644, 3.925, 5.462], [10.428, 0.563, 8.681], [1.492, 9.44, 11.213], [9.045, 10.309, 9.133], [4.219, 6.012, 6.599], [7.773, 5.666, 7.693], [6.551, 6.678, 5.674], [1.42, 2.314, 10.938], [5.156, 3.607, 10.758], [9.951, 3.739, 9.469], [0.819, 9.331, 6.506], [2.275, 9.846, 16.171], [2.749, 7.837, 8.021], [1.814, 3.294, 5.94], [8.126, 7.49, 9.762], [2.254, 1.36, 11.911], [1.618, 9.178, 19.587], [4.792, 1.612, 17.187], [7.379, 6.011, 13.381], [6.019, 4.172, 6.329], [0.948, 5.666, 8.279], [7.86, 0.217, 10.161], [6.316, 0.242, 9.624], [9.992, 1.498, 7.428], [9.899, 7.87, 11.754], [1.41, 1.772, 5.53], [3.957, 3.284, 9.698], [2.364, 9.515, 6.055], [7.235, 5.285, 6.184], [2.716, 9.839, 13.431], [2.439, 3.468, 10.367], [0.557, 7.815, 9.507], [9.213, 3.058, 10.74], [6.448, 4.514, 11.118], [4.112, 3.984, 8.246], [5.928, 7.349, 8.194], [10.37, 1.303, 5.846], [6.367, 5.639, 9.989], [0.097, 3.028, 11.701], [1.483, 3.366, 7.538], [7.876, 9.62, 11.369], [4.054, 10.106, 10.989], [8.024, 4.048, 11.124], [6.33, 4.984, 12.638], [8.346, 4.826, 5.067], [0.06, 6.857, 15.279], [3.393, 5.334, 22.122], [10.392, 0.083, 22.119], [8.642, 1.481, 20.298], [6.892, 7.861, 21.932], [3.41, 0.078, 18.855], [10.374, 1.405, 18.304], [3.444, 8.323, 19.875], [3.29, 6.834, 18.51], [1.6, 1.41, 20.325], [2.265, 2.111, 17.754], [10.393, 3.86, 23.508], [10.257, 9.326, 17.987], [8.641, 2.566, 23.879], [6.766, 4.285, 18.318], [1.642, 1.196, 22.402], [6.129, 2.204, 14.952], [5.142, 7.818, 23.887], [3.393, 3.858, 23.504], [0.796, 1.722, 15.668], [5.144, 1.195, 22.402], [5.147, 5.956, 16.641], [6.844, 6.804, 18.434], [7.091, 1.444, 18.312], [3.391, 2.607, 21.918], [8.73, 0.183, 18.608], [5.222, 1.48, 20.154], [1.646, 5.006, 23.938], [3.392, 0.08, 22.116], [8.643, 6.452, 22.419], [1.642, 2.566, 23.872], [4.556, 3.894, 19.513], [1.62, 5.572, 18.551], [8.643, 10.262, 23.936], [10.393, 5.336, 22.126], [6.975, 8.17, 19.881], [10.392, 9.115, 23.514], [1.553, 0.082, 17.937], [10.326, 6.617, 18.378], [5.143, 2.565, 23.874], [10.385, 2.611, 21.921], [8.457, 5.56, 18.595], [5.143, 5.005, 23.937], [10.422, 8.084, 19.801], [10.384, 7.862, 21.933], [8.64, 7.819, 23.894], [8.45, 5.84, 16.587], [6.891, 2.609, 21.919], [5.147, 6.74, 20.32], [8.642, 1.199, 22.404], [6.901, 2.781, 19.725], [5.145, 6.447, 22.415], [6.894, 3.858, 23.507], [4.912, 8.841, 17.26], [5.255, 9.264, 20.017], [8.863, 3.914, 19.675], [5.437, 0.051, 18.337], [3.393, 9.114, 23.511], [6.895, 5.334, 22.124], [1.644, 10.261, 23.933], [10.495, 2.69, 19.842], [5.142, 10.261, 23.934], [1.64, 7.819, 23.886], [8.644, 5.007, 23.94], [5.035, 5.609, 18.608], [3.332, 2.291, 19.591], [6.893, 9.113, 23.513], [1.551, 6.72, 20.332], [1.643, 6.448, 22.416], [6.894, 0.081, 22.119], [3.39, 7.859, 21.93], [8.608, 6.708, 20.298], [8.77, 3.37, 15.636], [5.507, 7.688, 15.886], [8.912, 1.075, 13.736], [1.013, 4.255, 14.687], [6.631, 4.261, 15.878], [0.343, 4.408, 17.17], [1.971, 3.306, 16.189], [7.183, 9.409, 18.234], [8.688, 0.283, 16.381], [2.881, 4.62, 17.203], [3.482, 2.714, 15.194], [9.055, 8.295, 16.285], [1.603, 3.939, 19.681], [6.903, 0.13, 14.167], [6.985, 8.741, 15.361], [9.927, 5.182, 15.553], [8.858, 5.377, 13.727], [9.445, 1.645, 15.365], [0.565, 5.321, 12.694], [4.03, 8.175, 14.814], [4.537, 0.224, 14.957], [8.769, 9.267, 20.142]]}, "structure_after_r2SCAN": {"cell_angstrom": [10.5, 10.5, 29.0], "elements": "O Si Si Si O O O Si O O O Si Si O Si O Si Si Si O Si O O Si O O O Si Si O O O O O Si O O Si O O Si O O O O Si O O Si O O O O Si O Si O O O Si Si O O Si O O O O O O O O O O O O O O O Hf O O O Hf O O O Hf O O Hf O Hf O O O O Hf O O O Hf O O Hf O O Hf Hf Hf O O O Hf O Hf O O O O O Hf Hf Hf Hf O O O Hf Hf O O Hf O O O Hf Hf Hf O Hf O O O O Ta O O Ca O Ta O O O O Ca O Ca O Ta O Ta Ca O O O", "tags": "0011110000011011100100011010011000111010011111001101010011111000110111101221211111121212122121112112222112212112212122121212211112221222112122211111111111111111111111", "positions_angstrom": [[3.377, 3.662, 5.738], [4.443, 4.417, 6.722], [7.126, 6.55, 8.911], [3.371, 9.813, 14.932], [7.496, 7.316, 12.389], [6.555, 6.435, 14.747], [4.053, 10.207, 8.186], [3.452, 9.07, 7.183], [10.32, 10.194, 5.551], [0.429, 7.787, 6.834], [9.6, 4.135, 7.049], [2.675, 10.286, 11.912], [4.67, 0.239, 9.597], [0.727, 4.237, 5.094], [4.791, 1.937, 15.507], [4.151, 1.738, 9.504], [0.904, 7.943, 11.077], [1.226, 7.245, 8.183], [0.24, 4.218, 8.168], [1.726, 6.76, 11.7], [5.361, 7.169, 6.666], [0.87, 9.965, 8.006], [9.397, 2.346, 5.06], [8.363, 8.079, 11.285], [0.719, 1.396, 9.799], [4.699, 8.564, 6.279], [8.399, 1.686, 10.664], [9.644, 3.925, 5.462], [10.428, 0.563, 8.681], [1.506, 9.444, 11.211], [9.044, 10.328, 9.137], [4.219, 6.012, 6.599], [7.773, 5.666, 7.693], [6.551, 6.678, 5.674], [1.427, 2.322, 10.93], [5.16, 3.647, 10.791], [9.933, 3.739, 9.46], [0.819, 9.331, 6.506], [2.423, 10.053, 16.222], [2.749, 7.837, 8.021], [1.814, 3.294, 5.94], [8.118, 7.517, 9.762], [2.256, 1.368, 11.905], [1.731, 9.441, 19.631], [4.935, 1.663, 17.07], [7.377, 6.082, 13.443], [6.019, 4.172, 6.329], [0.948, 5.666, 8.279], [7.86, 0.235, 10.165], [6.32, 0.235, 9.622], [9.992, 1.498, 7.428], [9.895, 7.918, 11.75], [1.41, 1.772, 5.53], [3.982, 3.297, 9.711], [2.364, 9.515, 6.055], [7.235, 5.285, 6.184], [2.689, 9.863, 13.456], [2.453, 3.464, 10.35], [0.558, 7.814, 9.508], [9.215, 3.076, 10.754], [6.459, 4.55, 11.166], [4.112, 3.984, 8.246], [5.928, 7.349, 8.194], [10.37, 1.303, 5.846], [6.395, 5.642, 10.001], [0.112, 3.046, 11.691], [1.483, 3.366, 7.538], [7.89, 9.649, 11.375], [4.048, 10.121, 10.988], [8.035, 4.067, 11.164], [6.352, 5.041, 12.68], [8.346, 4.826, 5.067], [0.101, 7.008, 15.297], [3.456, 5.599, 22.308], [10.455, 0.348, 22.304], [8.702, 1.74, 20.467], [6.955, 8.127, 22.117], [3.463, 0.5, 18.946], [10.438, 1.683, 18.466], [3.465, 8.477, 20.069], [3.374, 7.05, 18.655], [1.641, 1.687, 20.525], [2.375, 2.425, 17.92], [10.456, 4.125, 23.693], [10.32, 9.609, 18.103], [8.704, 2.832, 24.064], [6.846, 4.546, 18.487], [1.705, 1.462, 22.587], [6.174, 2.45, 14.893], [5.205, 8.084, 24.073], [3.456, 4.124, 23.69], [0.928, 1.814, 15.978], [5.207, 1.461, 22.587], [5.261, 6.201, 16.8], [6.912, 7.071, 18.615], [7.132, 1.717, 18.48], [3.454, 2.873, 22.104], [8.792, 0.445, 18.767], [5.292, 1.722, 20.35], [1.709, 5.272, 24.124], [3.455, 0.346, 22.301], [8.706, 6.717, 22.604], [1.705, 2.831, 24.058], [4.632, 4.105, 19.623], [1.685, 5.817, 18.684], [8.706, 10.528, 24.121], [10.456, 5.601, 22.312], [7.03, 8.439, 20.06], [10.455, 9.381, 23.7], [1.646, 0.392, 17.954], [10.4, 6.886, 18.544], [5.206, 2.83, 24.059], [10.448, 2.877, 22.106], [8.52, 5.83, 18.778], [5.206, 5.271, 24.123], [10.518, 8.375, 19.951], [10.447, 8.128, 22.118], [8.703, 8.085, 24.079], [8.526, 6.078, 16.741], [6.954, 2.875, 22.105], [5.208, 6.943, 20.505], [8.705, 1.464, 22.59], [6.949, 3.029, 19.899], [5.208, 6.713, 22.601], [6.957, 4.124, 23.692], [5.031, 9.118, 17.283], [5.244, 9.458, 20.097], [8.925, 4.182, 19.843], [5.474, 0.305, 18.44], [3.456, 9.38, 23.696], [6.958, 5.6, 22.309], [1.707, 10.527, 24.118], [10.54, 2.942, 20.032], [5.204, 10.526, 24.119], [1.703, 8.085, 24.071], [8.707, 5.273, 24.125], [5.121, 5.848, 18.77], [3.386, 2.517, 19.824], [6.956, 9.379, 23.699], [1.655, 7.016, 20.491], [1.706, 6.714, 22.601], [6.956, 0.346, 22.304], [3.453, 8.124, 22.116], [8.677, 6.978, 20.472], [8.826, 3.551, 15.86], [5.609, 7.899, 15.979], [9.1, 1.314, 13.907], [0.964, 4.309, 14.809], [6.667, 4.442, 16.046], [0.433, 4.678, 17.281], [2.059, 3.54, 16.349], [7.236, 9.682, 18.43], [8.704, 0.541, 16.506], [2.945, 4.898, 17.299], [3.531, 2.958, 15.28], [9.196, 8.503, 16.397], [1.628, 4.219, 19.829], [7.078, 0.358, 14.351], [7.133, 8.882, 15.448], [9.947, 5.36, 15.677], [8.856, 5.461, 13.831], [9.583, 1.867, 15.556], [0.575, 5.359, 12.8], [4.152, 8.37, 14.87], [4.553, 0.465, 14.784], [8.858, 9.534, 20.297]]}, "run_times": ["melt and quench of 2 cells with the learned potential PET-MAD, 64 runs (166 atoms): 2,098 to 5,606 s each on 4 vCPUs (AMD EPYC, Intel Xeon).", "r²SCAN relaxation, 128 runs (166 atoms): 123 to 838 s each on 16 vCPUs (AMD EPYC, Intel Xeon).", "HSE06 single point, 4 runs (166 atoms): 647 to 908 s each on 16 vCPUs (AMD EPYC, Intel Xeon)."]}